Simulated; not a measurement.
{"formula": "Rb5Li6B11O22", "space_group": "C2", "property": "relaxed structure and ground state", "method": {"name": "LAK", "program": "VASP 6.6.1", "in_general": "The crystal is relaxed with density functional theory in VASP, a plane-wave PAW code, using LAK, a meta-GGA functional, with spin. DFT starts from a learned potential's guess (PET-MAD or PET-OMat) where that lies near the starting structure, and from the starting structure too where the guess goes far. A few collinear magnetic orders are tried wherever a moment survives, and the relaxation keeps the starting symmetry unless such an order lowers it. All this is at 0 K, for perfectly ordered crystals, without zero-point energy, spin–orbit coupling, a Hubbard U or long-range dispersion forces. VASP gives the energies, forces and stresses, and our own optimiser moves the atoms and the cell, with the stress corrected for the finite cutoff."}, "structure": {"cell": {"a": 11.632, "b": 7.111, "c": 13.731, "beta": 106.86}, "sites": [["Rb", "2a", 0, 0, 0], ["Rb", "4c", 0.1784, 0.1455, 0.788], ["Rb", "4c", 0.2018, 0.3398, 0.4109], ["Li", "4c", 0.0803, 0.5257, 0.5946], ["Li", "4c", 0.2093, 0.3105, 0.0459], ["Li", "4c", 0.2246, 0.6758, 0.7682], ["B", "2b", 0, 0.1502, 0.5], ["B", "4c", 0.0058, 0.8551, 0.409], ["B", "4c", 0.0119, 0.7162, 0.7662], ["B", "4c", 0.0489, 0.4157, 0.1635], ["B", "4c", 0.1454, 0.5594, 0.9264], ["B", "4c", 0.1584, 0.9092, 0.3156], ["O", "2b", 0, 0.3388, 0.5], ["O", "2b", 0, 0.748, 0.5], ["O", "4c", 0.0456, 0.0465, 0.5895], ["O", "4c", 0.0529, 0.533, 0.2449], ["O", "4c", 0.0631, 0.4098, 0.9146], ["O", "4c", 0.0628, 0.7501, 0.6818], ["O", "4c", 0.0712, 0.8639, 0.2245], ["O", "4c", 0.1174, 0.7108, 0.8597], ["O", "4c", 0.1314, 0.8773, 0.4064], ["O", "4c", 0.1409, 0.3103, 0.1581], ["O", "4c", 0.2351, 0.4802, 0.6837], ["O", "4c", 0.2505, 0.0552, 0.0008]], "relaxed_in": "LAK", "starting_structure": "a measured one from the Crystallography Open Database", "before_relaxation": {"space_group": "C2", "cell": {"a": 11.625, "b": 7.101, "c": 13.744, "beta": 106.87}, "sites": [["Rb", "2a", 0, 0, 0], ["Rb", "4c", 0.1758, 0.1466, 0.7871], ["Rb", "4c", 0.2034, 0.3501, 0.4114], ["Li", "4c", 0.0799, 0.5226, 0.5963], ["Li", "4c", 0.2077, 0.3151, 0.0458], ["Li", "4c", 0.2266, 0.6755, 0.7673], ["B", "2b", 0, 0.1541, 0.5], ["B", "4c", 0.0058, 0.8561, 0.4099], ["B", "4c", 0.0134, 0.7168, 0.7655], ["B", "4c", 0.048, 0.4195, 0.1646], ["B", "4c", 0.1471, 0.5635, 0.9269], ["B", "4c", 0.1573, 0.9113, 0.3168], ["O", "2b", 0, 0.3392, 0.5], ["O", "2b", 0, 0.7504, 0.5], ["O", "4c", 0.0457, 0.0479, 0.5894], ["O", "4c", 0.0498, 0.5354, 0.2453], ["O", "4c", 0.0629, 0.416, 0.9139], ["O", "4c", 0.0642, 0.7543, 0.6813], ["O", "4c", 0.0698, 0.8657, 0.225], ["O", "4c", 0.1184, 0.7156, 0.8587], ["O", "4c", 0.1306, 0.8768, 0.4061], ["O", "4c", 0.14, 0.3174, 0.1591], ["O", "4c", 0.2362, 0.4804, 0.6836], ["O", "4c", 0.2495, 0.0596, 0.0011]]}}, "values": {"volume_Å3_per_atom": 12.35, "density_g_per_cm3": 2.87, "formation_energy_eV_per_atom": -2.492, "band_gap_eV": 4.74, "least_direct_gap_eV": 4.88, "magnetic_order": "none"}, "measured": ["Measured at 153 K: a = 11.625 Å, b = 7.101 Å, c = 13.744 Å and β = 106.87° (Yang et al., Crystal Growth & Design, 2011; COD 4500907). The relaxed volume is 0.1% larger. In the measured cell, the relaxed fractional coordinates put every atom within 0.06 Å of its measured place."], "notes_on_the_results": {"notes": ["Relaxed Rb₅Li₆B₁₁O₂₂: space group C2, 44 atoms in the primitive cell, 12.35 Å³ per atom, 2.87 g/cm³", "Neighbours: Rb1 and Rb2 have 10 O at 2.80 to 3.49 Å and 2 Li at 3.21 to 3.41 Å [more O from 3.79 Å]. Rb3 has 9 O at 2.70 to 3.40 Å and 4 Li at 3.06 to 3.52 Å [1 more O at 3.55 Å]. Li1 has 4 O at 1.89 to 2.09 Å [LiO₄, with angles of 71 to 146°]. Li2 has 5 O at 1.93 to 2.20 Å. Li3 has 4 O at 1.84 to 2.03 Å [LiO₄, with angles of 72 to 134°]. B1, B4, B5 and B6 have 3 O at 1.33 to 1.43 Å. B2 and B3 have 4 O at 1.46 to 1.50 Å. O1, O10, O11 and O12 have 1 B at 1.33 to 1.34 Å, 2 Li at 1.84 to 2.02 Å and 2 Rb at 2.87 to 3.19 Å. O2 and O6 have 2 B at 1.47 to 1.48 Å (118 to 121° apart) and 2 Li at 1.98 to 2.09 Å. O3, O4 and O9 have 2 B at 1.39 to 1.49 Å (116 to 123° apart) and 2 Rb (1 at 2.70 to 2.80 and 1 at 3.29 to 3.39 Å). O5 has 2 B at 1.41 and 1.43 Å (120° apart), 1 Li at 2.20 Å and 2 Rb at 3.12 and 3.30 Å. O7 has 2 B at 1.40 and 1.46 Å (114° apart) and 3 Rb (1 at 3.11, 1 at 3.35 and 1 at 3.49 Å). O8 has 2 B at 1.39 and 1.50 Å (124° apart), 2 Li at 2.03 and 2.17 Å and 2 Rb at 3.37 and 3.38 Å. The shortest Li–B distance is 2.38 Å, Li–Li 2.62 Å and Rb–B 3.24 Å.", "Formation energy: −2.492 eV per atom, from bcc Rb (space group Im-3m), bcc Li (space group Im-3m), α-rhombohedral B (space group R-3m) and O₂ molecules.", "Magnetism: no moments survive from a start with parallel spins.", "Band gap (LAK): 4.74 eV, indirect, from a point near k = (0, 0.67, 0) to Γ. The least direct gap is 4.88 eV, at Γ. Here k is in the reciprocal axes of the conventional cell."]}, "run_times": {"this_calculation": ["The learned potential PET-MAD, first guess at the structure, which DFT may not use (44 atoms): 37 s on 4 vCPUs (Intel Xeon).", "VASP, LAK single point, 2 runs (44 atoms): 11 min (15 k-points, spin-polarised, light settings) and 21 min (42 k-points) on 16 vCPUs.", "The learned potential PET-OMat, finite-difference Hessian to precondition DFT's relaxation (44 atoms): 19 s on 4 vCPUs (AMD EPYC).", "VASP, LAK relaxation (44 atoms, 15 k-points, 10 steps): 50 min on 16 vCPUs (AMD EPYC).", "VASP, LAK single point with band energies (44 atoms, 24 k-points, bands at 65 k-points): 48 min on 16 vCPUs (AMD EPYC).", "Together these used 35 vCPU-hours."]}}